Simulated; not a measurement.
{"defect": "interstitial O", "place": "2.3 Å into the amorphous In₂O₃ from interface 2, amorphous In₂O₃ over amorphous HfO₂", "stack": "amorphous HfO₂ on amorphous In₂O₃", "series": ["interstitial O in a stack of amorphous HfO₂ on amorphous In₂O₃, by its depth at interface 2, amorphous In₂O₃ over amorphous HfO₂"], "model": "The clean cell has 250 atoms and is 11.0 × 11.0 Å in the plane. It repeats 14 Å of amorphous In₂O₃ and 12 Å of amorphous HfO₂, with no vacuum. The periodic stack has 14 Å of amorphous In₂O₃ and 12 Å of amorphous HfO₂, with two abrupt interfaces and no hydrogen. Both glasses were melted and quenched together, with walls to keep their cations from mixing, on the learned potential NEP89, and then annealed on the learned potential PET-MAD, while a restraint kept the layers from polarising along the normal. This one was chosen from 8 that r²SCAN relaxed, by their energies, gaps, built-in fields and odd coordinations. r²SCAN aged it by keeping whichever of 420 local disturbances lowered it without ordering the glass further, and relaxed its atoms and its period at a fixed area. It is one model of many possible local structures.", "method": "Plane-wave PAW DFT in our DFT code, with waves that fade out about a cutoff of 510 eV and end at 561, the one k-point (¼, ¼, ¼) and 0.01 eV of Gaussian smearing. The meta-GGA r²SCAN and the screened hybrid HSE06 each relaxed all the atoms, at a fixed lattice. The learned potential PET-MAD, which knows no charge, relaxed 109 starts near this site and proposed 29 forms. Rough neutral single points, and then the relaxed states' orbitals, suggested which charges could be stable with the Fermi level between about -0.3 and 3.6 eV on HSE06's scale below. No charge past ±4 was tried, nor past ±2 in a cell that differs from the clean one only by an O atom or an added H. r²SCAN relaxed the likeliest forms, and some that were built by rule, with the charge +2, +1, 0, −1 or −2. In each charge that it held, it also relaxed any new form among the lowest two that another learned potential found from those forms and 32 or more distortions. That search had two rounds, whose starts and forms are counted together, repeats included. The second had more and other distortions, and handed up to twice as many forms to r²SCAN. HSE06 relaxed the lowest of them and further starts, with the charge +2, +1, 0, −1 or −2. Each charge's lowest state was then solved again, in every functional, with a free spin and a search for lower electronic states. A charge counts only if it stays at the defect. Its periodic images are removed by this study's own solution of Komsa and Pasquarello's model, with a Gaussian charge and a fitted dipole between layers of calculated permittivity, lined up at the far atoms. As a check, HSE06 relaxed each state again in a cell of twice the area, without that search. A layer's band edges are calculated apart, in the same functional on a k-mesh, and lined up by the potential at its inner atoms. They are the bulk material's, and lack a thin layer's confinement, though a monolayer's are those of the lone sheet. A crystal's have r²SCAN's shift from spin–orbit coupling, which nothing else has, and a glass's lie in the tails of its bands. No energy has vibrations or temperature.", "known_errors": "Against 10 measured levels of dangling bonds at Si and SiC under SiO₂, HSE06 was 0.58 eV off on average (28% of the gap). That failed our check, as it did no better between like cases than predicting no change. On Si its +1/0 levels were on average 0.31 eV too low (28%), and its 0/−1 levels 0.13 eV too high (12%). On SiC those of a C adatom over a second-layer C, which may not be the measured centre, were 2.01 eV too high (62%). Against 46 measured levels of main-group defects in bulk crystals, placed in the middle of such stacks' channels, HSE06 gave a value for 43, and was 0.13 eV off on average (7% of the gap). That missed our marks, but beat predicting no change between like cases. Against 24 measured levels of transition metals placed likewise, HSE06 was 0.18 eV off on average (13% of the gap). That passed our check. Against 9 measured levels in insulators, which are less surely assigned, HSE06 gave a value for 7, and was 0.54 eV off on average (8% of the insulator's calculated gap), mostly too low. That missed our marks, but beat predicting no change between like cases. Against 36 measured valence offsets at insulators, HSE06 was 0.73 eV off on average (36% of their size), mostly too low. That missed our marks, but beat predicting no change between like cases. HSE06's isotropic hyperfine couplings were a median of 22% from 9 measured ones. That missed our marks, but beat predicting no change between like cases. A 4×4 k-mesh moved r²SCAN's formation energies of seven defects by up to 0.03 eV (about 1%) in a stack on Si that is 12 Å wide, and a Si vacancy's by 0.18 eV (about 5%) in one of 11 Å. The search for forms had one round unless the method says two, and it can miss a lower one, above all in a glass. After one round, a harder search put some charge over 0.1 eV lower in r²SCAN in 18 of 70 random defects, by 0.55 eV on average (19% of those formation energies) and up to 1.3. After two, a third round did so in 8 of 50 others, by 0.47 eV on average (23% of those formation energies) and up to 1.0. A state with fewer than two unpaired electrons had our DFT code's light search for lower electronic states, and its standard one lowered none of 180 such states. In 139 defects, VASP's r²SCAN levels on the same structures differed by 0.02 eV on average (0.8% of the first layer's HSE06 gap).", "notes": ["In charge +1 the atoms ended in different forms in HSE06 and r²SCAN, so part of their difference is one of structure.", "In HSE06's charge −1 and −2 the added atom has displaced one of the stack's own, which leaves O73 as the interstitial. ", "A cell of twice the area moves HSE06's energy of charge −2 by +0.17 eV, so the values aren't converged to better than that.", "In a cell of twice the area, charge −1 relaxed to other bonds, which is part of its change there.", "In HSE06's charge +2 and +1 the atoms that have moved or rebonded reach nearly or right across the cell, so that form may need its own periodic images. ", "A level within about 1 eV of an edge of amorphous In₂O₃ may be that of a carrier which the glass traps by itself, beside the defect.", "In charge −1 it lies 6.7 Å into the amorphous In₂O₃ from interface 2, amorphous In₂O₃ over amorphous HfO₂.", "In charge −2 it lies 7.0 Å into the amorphous In₂O₃ from interface 2, amorphous In₂O₃ over amorphous HfO₂.", "At a level outside the gap of amorphous In₂O₃, one of the two charges would in time give its carrier to those bands. It stays at the defect here, since this thin cell's gap is wider or its own atoms hold it."], "conventions": "Edges, levels and orbitals count from each functional's own valence edge of amorphous In₂O₃, where that layer comes nearest to the defect. A formation energy has the Fermi level there, and exchanges atoms with O₂ molecules. Atoms keep their numbers in the clean stack. The near atoms' places count from the defect's centre, with z across the layers. Each is at its periodic image nearest that, so a bond may cross the cell's edge. An IAO charge is an atom's charge in our DFT code's intrinsic atomic orbitals. A distortion includes any shift of whole layers against each other, which so small a cell can exaggerate.", "band_edges_eV": {"HSE06": {"amorphous In₂O₃": {"valence": 0.0, "conduction": 2.04}, "amorphous HfO₂": {"valence": -0.04, "conduction": 5.52}}, "HISS": {"amorphous In₂O₃": {"valence": 0.0, "conduction": 2.96}, "amorphous HfO₂": {"valence": -0.06, "conduction": 6.3}}, "TASK": {"amorphous In₂O₃": {"valence": 0.0, "conduction": 2.02}, "amorphous HfO₂": {"valence": -0.04, "conduction": 5.28}}, "r²SCAN": {"amorphous In₂O₃": {"valence": 0.0, "conduction": 1.12}, "amorphous HfO₂": {"valence": 0.0, "conduction": 4.44}}}, "lowest held charges as the Fermi level rises through the gap of amorphous In₂O₃": {"HSE06": ["+2", "+1", "0", "−2"], "HISS": ["+2", "+1", "0", "−2"], "TASK": ["+2", "+1", "0", "−2"]}, "charge_transition_levels": [{"charges": "+2/+1", "eV": {"HSE06": 1.05, "HISS": 1.55, "TASK": 0.35}, "against amorphous In₂O₃": {"in the gap": ["HSE06", "HISS", "TASK"]}, "in_HSE06": {"both_charges_can_be_the_lowest": true, "mass_weighted_distortion_angstrom_root_u": 6.1, "note": "The two charges differ in their bonds, so the distortion and any relaxation energy include that rebonding, which may have a barrier.", "from the edges of amorphous In₂O₃, eV": {"over_valence": 1.05, "under_conduction": 0.98}, "from the edges of amorphous HfO₂, eV": {"over_valence": 1.09, "under_conduction": 4.46}, "at the fixed atoms of charge +2": {"vertical_level_eV": 2.6, "relaxation_energy_eV": 1.54}}}, {"charges": "+1/0", "eV": {"HSE06": 1.41, "HISS": 1.88, "TASK": 0.61, "r²SCAN": 0.54}, "against amorphous In₂O₃": {"in the gap": ["HSE06", "HISS", "TASK", "r²SCAN"]}, "in_HSE06": {"both_charges_can_be_the_lowest": true, "mass_weighted_distortion_angstrom_root_u": 12.6, "note": "The two charges differ in their bonds, so the distortion and any relaxation energy include that rebonding, which may have a barrier.", "from the edges of amorphous In₂O₃, eV": {"over_valence": 1.41, "under_conduction": 0.63}, "from the edges of amorphous HfO₂, eV": {"over_valence": 1.44, "under_conduction": 4.11}, "at the fixed atoms of charge +1": {"vertical_level_eV": 3.03, "relaxation_energy_eV": 1.62}}}, {"charges": "0/−1", "eV": {"HSE06": 2.27, "HISS": 2.84, "r²SCAN": 1.31}, "against amorphous In₂O₃": {"over the conduction edge": ["HSE06", "r²SCAN"], "in the gap": ["HISS", "TASK"]}, "in_HSE06": {"both_charges_can_be_the_lowest": false, "mass_weighted_distortion_angstrom_root_u": 19.0, "note": "The two charges differ in their bonds, so the distortion and any relaxation energy include that rebonding, which may have a barrier.", "from the edges of amorphous In₂O₃, eV": {"over_valence": 2.27, "under_conduction": -0.23}, "from the edges of amorphous HfO₂, eV": {"over_valence": 2.3, "under_conduction": 3.25}, "eV in a cell of twice the area": 2.39}}, {"charges": "0/−2", "eV": {"HSE06": 1.99, "HISS": 2.47, "TASK": 1.25, "r²SCAN": 1.23}, "against amorphous In₂O₃": {"in the gap": ["HSE06", "HISS", "TASK"], "over the conduction edge": ["r²SCAN"]}, "in_HSE06": {"both_charges_can_be_the_lowest": true, "mass_weighted_distortion_angstrom_root_u": 21.6, "note": "The two charges differ in their bonds, so the distortion and any relaxation energy include that rebonding, which may have a barrier.", "from the edges of amorphous In₂O₃, eV": {"over_valence": 1.99, "under_conduction": 0.04}, "from the edges of amorphous HfO₂, eV": {"over_valence": 2.03, "under_conduction": 3.52}, "eV in a cell of twice the area": 2.08}}, {"charges": "−1/−2", "eV": {"HSE06": 1.72, "HISS": 2.1, "TASK": 1.21, "r²SCAN": 1.14}, "against amorphous In₂O₃": {"in the gap": ["HSE06", "HISS", "TASK"], "over the conduction edge": ["r²SCAN"]}, "in_HSE06": {"both_charges_can_be_the_lowest": false, "mass_weighted_distortion_angstrom_root_u": 7.2, "note": "The two charges differ in their bonds, so the distortion and any relaxation energy include that rebonding, which may have a barrier.", "from the edges of amorphous In₂O₃, eV": {"over_valence": 1.72, "under_conduction": 0.32}, "from the edges of amorphous HfO₂, eV": {"over_valence": 1.76, "under_conduction": 3.8}, "at the fixed atoms of charge −1": {"vertical_level_eV": 3.42, "relaxation_energy_eV": 1.7}, "at the fixed atoms of charge −2": {"vertical_level_eV": 0.42, "relaxation_energy_eV": 1.3}, "eV in a cell of twice the area": 1.78}}], "U = E(q+1) + E(q−1) − 2E(q), in eV, by q": {"+1": {"HSE06": 0.35, "HISS": 0.34, "TASK": 0.26}, "0": {"HSE06": 0.86, "HISS": 0.96, "TASK": 0.68, "r²SCAN": 0.78}, "−1": {"HSE06": -0.55, "HISS": -0.74, "TASK": -0.08, "r²SCAN": -0.18}}, "charge_states": [{"charge": "+2", "formation_energy_eV": {"HISS": -2.34}, "in_HSE06": {"net_spin_moment_mu_B": 2, "atoms": [{"atom": "O251", "bonds_angstrom": {"O216": 1.299, "In14": 2.291}, "bond_angles_degrees": [111.9], "iao_charge": -0.21}, {"atom": "O248", "bonds_angstrom": {"In36": 2.196, "In6": 2.212, "In42": 2.397}, "bond_angles_degrees": [86.2, 133.6, 140.1], "iao_charge": -0.47, "iao_charge_in_the_clean_stack": -0.84}, {"atom": "O216", "bonds_angstrom": {"O251": 1.299, "In28": 2.266, "In35": 2.367}, "bond_angles_degrees": [109.4, 111.0, 137.9], "iao_charge": -0.2, "iao_charge_in_the_clean_stack": -0.84}, {"atom": "In14", "bonds_angstrom": {"O53": 2.069, "O215": 2.124, "O82": 2.132, "O54": 2.132, "O77": 2.245, "O251": 2.291}, "iao_charge": 1.23, "iao_charge_in_the_clean_stack": 1.23}, {"atom": "In19", "bonds_angstrom": {"O92": 2.046, "O58": 2.105, "O213": 2.158, "O125": 2.183, "O101": 2.185}, "iao_charge": 1.21, "iao_charge_in_the_clean_stack": 1.22}, {"atom": "O209", "bonds_angstrom": {"In28": 2.067, "In36": 2.15, "In42": 2.291, "In27": 2.459}, "bond_angles_degrees": [81.8, 90.0, 94.0, 125.8, 128.1, 137.2], "iao_charge": -0.8, "iao_charge_in_the_clean_stack": -0.81}, {"atom": "In24", "bonds_angstrom": {"O107": 2.064, "O202": 2.102, "O68": 2.155, "O84": 2.168, "O174": 2.236}, "iao_charge": 1.23, "iao_charge_in_the_clean_stack": 1.22}, {"atom": "O61", "bonds_angstrom": {"In5": 2.143, "In7": 2.236, "In51": 2.278, "In12": 2.391}, "bond_angles_degrees": [90.0, 96.1, 102.3, 102.4, 119.3, 139.2], "iao_charge": -0.82, "iao_charge_in_the_clean_stack": -0.83}], "new_bonds_angstrom": {"In6–O195": 2.36, "In14–O251": 2.29, "In28–O125": 2.17, "In35–O101": 2.22, "In42–O209": 2.29, "In51–O61": 2.28, "O216–O251": 1.3}, "broken_bonds_angstrom": {"In14–O216": 3.02, "In19–O209": 3.18, "In24–O61": 3.06, "In39–O125": 3.23, "In51–O83": 2.91}, "largest_move_of_a_host_atom_angstrom": {"within 5 Å": 0.73, "beyond": 0.59}, "hirshfeld_spins": {"O248": 0.79, "O251": 0.48, "O216": 0.43}, "hyperfine_couplings_MHz": [{"atom": "O248", "isotope": "O-17", "isotropic": -25.7, "principal_values": [-154.1, 38.3, 38.8]}, {"atom": "O251", "isotope": "O-17", "isotropic": -23.0, "principal_values": [-112.1, 20.3, 22.8]}, {"atom": "O216", "isotope": "O-17", "isotropic": -22.3, "principal_values": [-103.0, 16.8, 19.2]}, {"atom": "O196", "isotope": "O-17", "isotropic": -22.6, "principal_values": [-40.7, -13.5, -13.4]}], "localised_orbitals": [{"eV": 2.4, "spin": "down", "filling": 0.0, "share_on_the_near_atoms": 0.87, "largest_shares": {"O248": 0.37, "O251": 0.21, "O216": 0.2}}, {"eV": 2.53, "spin": "down", "filling": 0.0, "share_on_the_near_atoms": 0.86, "largest_shares": {"O248": 0.33, "O251": 0.23, "O216": 0.2}}], "included_correction_for_periodic_images_eV": 0.12, "near_atoms_angstrom": {"O251": [-0.53, 0.23, -0.52], "O216": [-0.48, 0.72, 0.69], "In14": [-0.76, -2.05, -0.52], "In28": [1.65, 0.79, 1.44], "O54": [-0.55, -2.27, 1.59], "O209": [2.94, -0.14, 0.12], "O215": [-0.93, -1.31, -2.5], "O122": [1.68, -1.24, 2.36], "O211": [-3.18, 0.04, -0.05], "O82": [1.17, -2.94, -0.44], "O248": [2.23, -0.41, -2.27], "O100": [0.86, 2.45, -1.96], "In35": [-2.58, 1.66, 1.24], "O74": [1.22, 2.83, 1.43], "In2": [-0.34, -1.03, 3.29], "O184": [-2.31, 2.58, -0.68], "In6": [0.47, -0.26, -3.6], "O53": [-2.63, -2.65, 0.12], "In36": [3.03, -1.99, -0.97], "O77": [-0.98, -3.96, -1.67], "O125": [3.28, 0.88, 2.89], "O92": [3.79, 2.4, -0.03], "In42": [4.11, 0.9, -1.56], "In27": [3.82, -1.11, 2.2], "O101": [-4.37, 2.97, 1.18], "In19": [4.78, 1.92, 1.69], "O213": [-5.35, -0.05, 1.79], "O58": [4.63, 3.38, 3.2], "In51": [-2.72, 4.67, 5.94], "In7": [0.0, -4.89, 7.65], "In5": [-3.02, -3.94, 8.4], "O61": [-2.01, 5.21, 8.04], "In12": [-2.95, 3.18, 8.88], "O202": [-1.87, -3.68, 10.04], "O84": [0.32, -5.45, 9.74], "O107": [-2.84, 4.03, 10.79], "In24": [-1.42, -5.48, 11.02], "O174": [0.07, 4.56, 12.38], "O68": [-1.74, -4.35, 12.83]}}}, {"charge": "+1", "formation_energy_eV": {"HSE06": -0.24, "HISS": -0.79, "r²SCAN": 0.46}, "in_HSE06": {"net_spin_moment_mu_B": 1, "atoms": [{"atom": "O251", "bonds_angstrom": {"O216": 1.3, "In14": 2.271}, "bond_angles_degrees": [113.4], "iao_charge": -0.21}, {"atom": "O216", "bonds_angstrom": {"O251": 1.3, "In28": 2.288, "In35": 2.391}, "bond_angles_degrees": [107.9, 111.6, 139.2], "iao_charge": -0.21, "iao_charge_in_the_clean_stack": -0.84}, {"atom": "In14", "bonds_angstrom": {"O53": 2.073, "O82": 2.127, "O215": 2.139, "O54": 2.15, "O77": 2.232, "O251": 2.271}, "iao_charge": 1.23, "iao_charge_in_the_clean_stack": 1.23}, {"atom": "In19", "bonds_angstrom": {"O92": 2.05, "O58": 2.133, "O213": 2.153, "O101": 2.2, "O125": 2.21}, "iao_charge": 1.21, "iao_charge_in_the_clean_stack": 1.22}, {"atom": "O209", "bonds_angstrom": {"In28": 2.059, "In27": 2.178, "In36": 2.224, "In42": 2.405}, "bond_angles_degrees": [82.1, 88.4, 99.8, 120.7, 128.0, 141.6], "iao_charge": -0.82, "iao_charge_in_the_clean_stack": -0.81}, {"atom": "In24", "bonds_angstrom": {"O107": 2.064, "O202": 2.101, "O68": 2.154, "O84": 2.167, "O174": 2.235}, "iao_charge": 1.22, "iao_charge_in_the_clean_stack": 1.22}, {"atom": "O61", "bonds_angstrom": {"In5": 2.14, "In7": 2.239, "In51": 2.306, "In12": 2.373}, "bond_angles_degrees": [90.0, 96.1, 102.1, 102.1, 119.5, 139.3], "iao_charge": -0.82, "iao_charge_in_the_clean_stack": -0.83}, {"atom": "In39", "bonds_angstrom": {"O226": 2.023, "O58": 2.119, "O117": 2.121, "O109": 2.291, "O97": 2.333}, "iao_charge": 1.27, "iao_charge_in_the_clean_stack": 1.26}], "new_bonds_angstrom": {"In14–O251": 2.27, "In28–O125": 2.21, "In35–O101": 2.22, "In51–O61": 2.31, "O216–O251": 1.3}, "broken_bonds_angstrom": {"In14–O216": 3.03, "In19–O209": 2.81, "In24–O61": 3.05, "In39–O125": 2.99, "In51–O83": 2.87}, "largest_move_of_a_host_atom_angstrom": {"within 5 Å": 0.74, "beyond": 0.53}, "hirshfeld_spins": {"O251": 0.48, "O216": 0.42}, "hyperfine_couplings_MHz": [{"atom": "O251", "isotope": "O-17", "isotropic": -46.3, "principal_values": [-225.1, 41.2, 44.9]}, {"atom": "O216", "isotope": "O-17", "isotropic": -44.0, "principal_values": [-204.0, 33.7, 38.3]}, {"atom": "In14", "isotope": "In-115", "isotropic": -20.4, "principal_values": [-31.3, -28.6, -1.3]}, {"atom": "O74", "isotope": "O-17", "isotropic": -4.2, "principal_values": [-12.4, -0.2, 0.0]}], "localised_orbitals": [{"eV": 2.61, "spin": "down", "filling": 0.0, "share_on_the_near_atoms": 0.94, "largest_shares": {"O251": 0.43, "O216": 0.39}}], "included_correction_for_periodic_images_eV": 0.0, "near_atoms_angstrom": {"O251": [-0.49, 0.23, -0.48], "O216": [-0.44, 0.72, 0.72], "In14": [-0.74, -2.03, -0.52], "In28": [1.71, 0.79, 1.51], "O54": [-0.53, -2.29, 1.6], "O215": [-0.79, -1.3, -2.53], "O248": [2.34, -0.28, -2.07], "O82": [1.2, -2.89, -0.43], "O211": [-3.17, 0.06, -0.08], "O122": [1.7, -1.23, 2.44], "O209": [3.2, -0.11, 0.41], "O100": [0.86, 2.46, -1.98], "In35": [-2.58, 1.65, 1.23], "O74": [1.27, 2.83, 1.46], "In6": [0.75, -0.14, -3.35], "In2": [-0.34, -1.02, 3.29], "O184": [-2.31, 2.6, -0.68], "In36": [3.03, -1.88, -0.93], "O53": [-2.62, -2.63, 0.13], "O77": [-0.96, -3.94, -1.65], "In42": [4.05, 0.91, -1.59], "O92": [3.77, 2.44, -0.07], "O125": [3.33, 0.91, 3.01], "In27": [3.87, -1.1, 2.24], "In19": [4.76, 1.88, 1.63], "O101": [-4.38, 2.95, 1.17], "O213": [-5.27, -0.03, 1.86], "O58": [4.64, 3.38, 3.14], "O117": [-4.46, 0.7, 4.88], "O109": [-3.92, 3.51, 4.46], "O97": [3.99, 0.48, 5.72], "In39": [5.17, 2.32, 4.9], "In51": [-2.74, 4.66, 5.92], "O226": [4.08, 3.1, 6.41], "In7": [-0.01, -4.9, 7.64], "In5": [-3.03, -3.95, 8.4], "O61": [-2.02, 5.2, 8.04], "In12": [-2.96, 3.18, 8.87], "O202": [-1.88, -3.69, 10.04], "O84": [0.31, -5.46, 9.73], "O107": [-2.84, 4.03, 10.79], "In24": [-1.43, -5.49, 11.02], "O174": [0.07, 4.55, 12.38], "O68": [-1.74, -4.35, 12.82]}}, "higher_forms_without_the_electronic_search": {"HSE06": [{"eV_higher": 0.11, "net_spin_moment_mu_B": 1, "new_bonds_angstrom": {"In14–O251": 2.21, "In28–O125": 2.28, "In35–O101": 2.23, "O216–O251": 1.3}, "broken_bonds_angstrom": {"In14–O216": 3.08}}], "r²SCAN": [{"eV_higher": 0.14, "net_spin_moment_mu_B": 1, "new_bonds_angstrom": {"In13–O174": 2.23, "In16–O184": 2.17, "In22–O75": 2.25, "In23–O78": 2.37, "In27–O71": 2.1, "In34–O64": 2.44, "In35–O213": 2.23, "In37–O251": 2.19, "In40–O176": 2.26, "In41–O86": 2.37, "In42–O209": 2.33, "In45–O251": 2.35, "In49–O223": 2.32, "In50–O240": 2.4, "In51–O61": 2.29, "O53–O251": 1.33, "Hf138–O227": 2.44}, "broken_bonds_angstrom": {"In7–O61": 2.66, "In10–O176": 3.27, "In13–O90": 2.89, "In14–O53": 2.62, "In20–O117": 2.83, "In25–O53": 2.84, "In27–O213": 3.38, "In33–O184": 2.89, "In34–O86": 3.06, "In36–O209": 2.94, "In37–O53": 2.69, "In37–O71": 4.25, "In42–O81": 2.86, "In43–O100": 2.76, "In45–O223": 4.07, "In51–O83": 3.15, "Hf138–O184": 2.9}}, {"eV_higher": 0.61, "net_spin_moment_mu_B": 1, "new_bonds_angstrom": {"In9–O114": 2.23, "In9–O251": 2.16, "In14–O251": 2.22, "In16–O53": 2.06, "In22–O240": 2.39, "In33–O80": 2.17, "In33–O92": 2.27, "In35–O101": 2.3, "Hf138–O227": 2.4, "O211–O251": 1.46}, "broken_bonds_angstrom": {"In9–O53": 3.83, "In9–O211": 2.68, "In14–O53": 3.55, "In22–O114": 3.16, "In25–O80": 2.92, "In33–O182": 3.29, "In33–O184": 2.85, "In37–O80": 3.52}}, {"eV_higher": 0.68, "net_spin_moment_mu_B": 1, "new_bonds_angstrom": {"In2–O53": 2.36, "In9–O251": 2.25, "In13–O174": 2.27, "In14–O211": 2.42, "In16–O74": 2.37, "In16–O184": 2.22, "In22–O75": 2.25, "In23–O78": 2.35, "In25–O251": 2.35, "In27–O71": 2.19, "In35–O213": 2.24, "In37–O251": 2.15, "In40–O176": 2.36, "In49–O223": 2.37, "In50–O240": 2.42, "In51–O61": 2.32, "O53–O54": 1.45, "Hf138–O227": 2.55}, "broken_bonds_angstrom": {"In2–O54": 3.22, "In9–O53": 3.96, "In10–O176": 3.09, "In13–O90": 2.79, "In14–O54": 2.9, "In20–O117": 2.83, "In24–O61": 2.82, "In25–O53": 3.64, "In27–O213": 3.37, "In34–O86": 2.9, "In37–O53": 2.6, "In37–O71": 3.82, "In45–O223": 3.84, "In51–O83": 3.06}}, {"eV_higher": 0.8, "net_spin_moment_mu_B": 1, "new_bonds_angstrom": {"In2–O216": 2.37, "In9–O114": 2.18, "In9–O251": 2.14, "In16–O184": 2.21, "In22–O240": 2.34, "In28–O125": 2.25, "In51–O61": 2.36, "O53–O251": 1.34, "Hf138–O227": 2.36, "Hf170–O189": 2.69}, "broken_bonds_angstrom": {"In2–O79": 2.93, "In9–O53": 2.79, "In9–O211": 2.96, "In19–O209": 2.77, "In22–O114": 3.1, "In24–O61": 3.03, "In37–O53": 3.44, "In39–O125": 3.24, "In42–O81": 2.86, "In51–O83": 2.67, "Hf138–O184": 3.16}}]}}, {"charge": "0", "formation_energy_eV": {"HSE06": 1.17, "HISS": 1.09, "r²SCAN": 0.99}, "in_HSE06": {"net_spin_moment_mu_B": 0, "atoms": [{"atom": "O251", "bonds_angstrom": {"O216": 1.462, "In14": 2.137, "In28": 2.164}, "bond_angles_degrees": [78.9, 98.9, 130.3], "iao_charge": -0.45}, {"atom": "In14", "bonds_angstrom": {"O53": 2.086, "O251": 2.137, "O82": 2.156, "O215": 2.198, "O54": 2.209, "O77": 2.274}, "iao_charge": 1.24, "iao_charge_in_the_clean_stack": 1.23}, {"atom": "O216", "bonds_angstrom": {"O251": 1.462, "In35": 2.177, "In2": 2.279}, "bond_angles_degrees": [115.7, 121.3, 121.4], "iao_charge": -0.47, "iao_charge_in_the_clean_stack": -0.84}], "new_bonds_angstrom": {"In2–O216": 2.28, "In14–O251": 2.14, "In28–O251": 2.16, "In35–O101": 2.27, "O216–O251": 1.46}, "broken_bonds_angstrom": {"In14–O216": 2.77}, "largest_move_of_a_host_atom_angstrom": {"within 5 Å": 0.77, "beyond": 0.14}, "localised_orbitals": [{"eV": 0.05, "spin": "both", "filling": 1.0, "share_on_the_near_atoms": 0.73, "largest_shares": {"O216": 0.28, "O251": 0.27, "O54": 0.06, "O78": 0.04}}], "included_correction_for_periodic_images_eV": 0.0, "near_atoms_angstrom": {"O251": [0.0, 0.0, 0.0], "O216": [-0.76, 0.26, 1.22], "In14": [-0.7, -1.98, -0.42], "In28": [1.57, 0.68, 1.33], "O215": [-0.77, -1.24, -2.49], "O248": [2.36, -0.22, -1.97], "O54": [-0.43, -2.59, 1.69], "O82": [1.27, -2.85, -0.45], "O211": [-3.15, -0.02, -0.21], "In35": [-2.56, 1.48, 1.2], "O122": [1.74, -1.21, 2.4], "In2": [-0.44, -0.99, 3.1], "O100": [0.87, 2.46, -2.03], "O74": [1.33, 2.74, 1.4], "In6": [0.77, -0.06, -3.27], "O209": [3.39, 0.06, 0.54], "O184": [-2.27, 2.52, -0.73], "O53": [-2.56, -2.66, 0.23], "O77": [-0.93, -3.89, -1.62]}}, "change of HSE06's formation energy in a cell of twice the area, eV": -0.01, "higher_forms_without_the_electronic_search": {"r²SCAN": [{"eV_higher": 0.08, "net_spin_moment_mu_B": 0, "new_bonds_angstrom": {"In14–O251": 2.11, "In35–O101": 2.28, "Hf138–O215": 2.67, "Hf138–O251": 2.62, "O216–O251": 1.48}, "broken_bonds_angstrom": {"In14–O216": 2.86}}, {"eV_higher": 0.23, "net_spin_moment_mu_B": 0, "new_bonds_angstrom": {"In2–O251": 2.33, "In14–O251": 2.1, "In28–O251": 2.3, "In35–O101": 2.34, "In41–O74": 2.49, "O216–O251": 1.5}, "broken_bonds_angstrom": {"In14–O216": 3.14}}, {"eV_higher": 0.27, "net_spin_moment_mu_B": 0, "new_bonds_angstrom": {"In2–O216": 2.38, "In14–O251": 2.23, "Hf138–O227": 2.35, "Hf138–O251": 2.04, "O211–O251": 1.49}}, {"eV_higher": 0.41, "net_spin_moment_mu_B": 0, "new_bonds_angstrom": {"In9–O251": 2.22, "In13–O174": 2.24, "In14–O251": 2.3, "In16–O74": 2.5, "In16–O184": 2.2, "In22–O75": 2.26, "In27–O71": 2.13, "In34–O64": 2.49, "In35–O213": 2.23, "In40–O176": 2.31, "In41–O86": 2.41, "In42–O209": 2.33, "In45–O53": 2.27, "In49–O223": 2.29, "In50–O240": 2.44, "In51–O61": 2.32, "O53–O251": 1.49, "Hf138–O227": 2.45}, "broken_bonds_angstrom": {"In7–O61": 2.67, "In9–O53": 2.83, "In10–O176": 3.15, "In13–O90": 2.9, "In14–O53": 2.99, "In25–O53": 3.88, "In27–O213": 3.31, "In34–O86": 3.01, "In36–O209": 2.84, "In37–O71": 4.0, "In42–O81": 2.86, "In43–O100": 2.69, "In45–O223": 3.92, "In51–O83": 3.15, "Hf138–O184": 2.88}}, {"eV_higher": 0.61, "net_spin_moment_mu_B": 0, "new_bonds_angstrom": {"In9–O114": 2.24, "In9–O251": 2.16, "In14–O251": 2.2, "In16–O53": 2.06, "In22–O240": 2.41, "In33–O80": 2.12, "In33–O92": 2.37, "In35–O101": 2.3, "Hf138–O227": 2.39, "O211–O251": 1.47}, "broken_bonds_angstrom": {"In9–O53": 3.89, "In9–O211": 2.66, "In14–O53": 2.93, "In22–O114": 3.15, "In33–O182": 3.18, "In37–O80": 3.48}}, {"eV_higher": 0.77, "net_spin_moment_mu_B": 0, "new_bonds_angstrom": {"In9–O251": 2.21, "In16–O184": 2.17, "In42–O209": 2.32, "Hf138–O227": 2.29, "Hf138–O251": 2.1, "Hf170–O189": 2.67, "O211–O251": 1.48}, "broken_bonds_angstrom": {"In9–O211": 2.85, "In33–O184": 2.86, "In42–O81": 2.86, "Hf138–O184": 3.3}}, {"eV_higher": 0.85, "net_spin_moment_mu_B": 0, "new_bonds_angstrom": {"In9–O251": 2.16, "In14–O251": 2.08, "In33–O80": 2.22, "O53–O251": 1.46}, "broken_bonds_angstrom": {"In9–O53": 3.02, "In14–O53": 2.79, "In37–O80": 3.24}}, {"eV_higher": 0.93, "net_spin_moment_mu_B": 0, "new_bonds_angstrom": {"In9–O251": 2.2, "In14–O251": 2.13, "In16–O184": 2.32, "In25–O251": 2.32, "O53–Hf138": 2.3, "O53–Hf151": 2.56, "O53–O251": 1.5, "Hf138–O215": 2.63}, "broken_bonds_angstrom": {"In9–O53": 2.5, "In14–O53": 2.63, "In25–O53": 2.62, "In37–O53": 4.39, "Hf138–O184": 2.87}}]}}, {"charge": "−1", "formation_energy_eV": {"HSE06": 3.44, "HISS": 3.92, "r²SCAN": 2.31}, "in_HSE06": {"net_spin_moment_mu_B": 1, "atoms": [{"atom": "O251", "bonds_angstrom": {"In35": 2.096, "In45": 2.118, "In2": 2.245}, "bond_angles_degrees": [108.9, 116.8, 125.5], "iao_charge": -0.71}, {"atom": "O73", "bonds_angstrom": {"In23": 2.141, "In45": 2.189, "In2": 2.217}, "bond_angles_degrees": [96.1, 107.3, 145.8], "iao_charge": -0.59, "iao_charge_in_the_clean_stack": -0.8}, {"atom": "In35", "bonds_angstrom": {"O78": 2.051, "O251": 2.096, "O216": 2.103, "O211": 2.109, "O184": 2.194}, "iao_charge": 1.24, "iao_charge_in_the_clean_stack": 1.25}, {"atom": "In37", "bonds_angstrom": {"O240": 2.131, "O71": 2.154, "O53": 2.187, "O223": 2.19, "O54": 2.205}, "iao_charge": 1.23, "iao_charge_in_the_clean_stack": 1.22}, {"atom": "O80", "bonds_angstrom": {"In16": 2.088, "In25": 2.155, "In33": 2.398}, "bond_angles_degrees": [91.5, 100.9, 106.8], "iao_charge": -0.83, "iao_charge_in_the_clean_stack": -0.82}, {"atom": "In45", "bonds_angstrom": {"O251": 2.118, "O117": 2.134, "O71": 2.154, "O213": 2.16, "O73": 2.189, "O233": 2.222}, "iao_charge": 1.2, "iao_charge_in_the_clean_stack": 1.21}, {"atom": "O223", "bonds_angstrom": {"In11": 2.062, "In2": 2.166, "In37": 2.19, "In49": 2.342}, "bond_angles_degrees": [95.1, 97.2, 102.2, 109.8, 116.3, 130.4], "iao_charge": -0.81, "iao_charge_in_the_clean_stack": -0.82}, {"atom": "In46", "bonds_angstrom": {"O120": 2.055, "O97": 2.066, "O57": 2.099, "O64": 2.123, "O226": 2.153}, "iao_charge": 1.23, "iao_charge_in_the_clean_stack": 1.23}], "new_bonds_angstrom": {"In2–O251": 2.24, "In33–O80": 2.4, "In35–O251": 2.1, "In45–O251": 2.12, "In49–O223": 2.34, "Hf138–O227": 2.5}, "broken_bonds_angstrom": {"In35–O73": 3.72, "In37–O80": 2.73, "In45–O223": 3.45, "In46–O225": 2.94}, "largest_move_of_a_host_atom_angstrom": {"within 5 Å": 1.4, "beyond": 0.39}, "hirshfeld_spins": {"O73": 0.57, "O251": 0.36}, "hyperfine_couplings_MHz": [{"atom": "In45", "isotope": "In-115", "isotropic": -259.0, "principal_values": [-273.6, -253.2, -250.2]}, {"atom": "O73", "isotope": "O-17", "isotropic": -40.8, "principal_values": [-240.8, 58.2, 60.1]}, {"atom": "O251", "isotope": "O-17", "isotropic": -56.3, "principal_values": [-183.1, 6.6, 7.7]}, {"atom": "O96", "isotope": "O-17", "isotropic": -23.9, "principal_values": [-46.9, -12.5, -12.3]}], "included_correction_for_periodic_images_eV": 0.02, "near_atoms_angstrom": {"O216": [-0.19, 0.14, 0.19], "In14": [-0.65, -1.84, -0.39], "In28": [1.48, 0.66, 1.25], "In35": [-1.94, 1.08, 0.87], "O215": [-0.69, -1.25, -2.5], "O82": [1.32, -2.7, -0.52], "O211": [-3.07, -0.1, -0.47], "O54": [-0.32, -2.63, 1.65], "O248": [2.4, -0.14, -2.0], "O251": [-2.18, -0.53, 2.19], "O122": [1.82, -1.25, 2.47], "In6": [0.78, 0.02, -3.26], "O100": [0.87, 2.46, -2.11], "O209": [3.36, 0.11, 0.54], "O74": [1.36, 2.78, 1.47], "O184": [-2.28, 2.56, -0.71], "In2": [-0.35, -1.22, 3.29], "O53": [-2.46, -2.74, 0.21], "O78": [-1.54, 2.65, 2.12], "In16": [-1.37, 4.32, 0.98], "In37": [-2.18, -3.68, 2.17], "O73": [-2.02, -0.22, 4.35], "O223": [-1.27, -3.03, 4.05], "In45": [-3.88, -0.87, 3.41], "In25": [-2.88, -4.38, -1.02], "O213": [-5.16, -0.25, 1.78], "O71": [-4.11, -2.74, 2.35], "In33": [-4.29, 3.68, -0.77], "O240": [-0.89, -5.35, 2.48], "In23": [-2.78, 1.64, 5.1], "O80": [-3.19, 5.28, 0.64], "O64": [1.31, 1.71, 5.86], "In49": [0.13, -4.89, 4.26], "O117": [-4.63, 0.55, 4.81], "O97": [3.83, 0.35, 5.79], "In11": [-2.6, -3.3, 5.6], "O233": [-4.33, -2.29, 5.06], "O226": [3.89, 3.08, 6.16], "In46": [2.9, 1.5, 7.24], "O57": [1.8, -0.15, 7.92], "O120": [2.85, 2.43, 9.07]}}, "change of HSE06's formation energy in a cell of twice the area, eV": 0.11}, {"charge": "−2", "formation_energy_eV": {"HSE06": 5.16, "HISS": 6.02, "r²SCAN": 3.45}, "in_HSE06": {"net_spin_moment_mu_B": 0, "atoms": [{"atom": "O251", "bonds_angstrom": {"In35": 2.046, "In45": 2.115, "In2": 2.193}, "bond_angles_degrees": [96.5, 114.6, 128.5], "iao_charge": -0.85}, {"atom": "In2", "bonds_angstrom": {"O73": 2.107, "O67": 2.126, "O54": 2.151, "O251": 2.193, "O223": 2.196}, "iao_charge": 1.23, "iao_charge_in_the_clean_stack": 1.25}, {"atom": "O79", "bonds_angstrom": {"In48": 2.122, "In8": 2.133, "In4": 2.193}, "bond_angles_degrees": [102.8, 108.3, 121.4], "iao_charge": -0.81, "iao_charge_in_the_clean_stack": -0.79}, {"atom": "O122", "bonds_angstrom": {"In27": 2.105, "In22": 2.166, "In28": 2.232, "In48": 2.375}, "bond_angles_degrees": [90.8, 90.9, 95.3, 96.0, 117.2, 150.3], "iao_charge": -0.85, "iao_charge_in_the_clean_stack": -0.85}, {"atom": "In8", "bonds_angstrom": {"O57": 2.067, "O79": 2.133, "O96": 2.134, "O115": 2.24, "O112": 2.295}, "iao_charge": 1.22, "iao_charge_in_the_clean_stack": 1.21}, {"atom": "O239", "bonds_angstrom": {"In11": 2.063, "In44": 2.163, "In5": 2.182}, "bond_angles_degrees": [94.0, 114.6, 124.8], "iao_charge": -0.84, "iao_charge_in_the_clean_stack": -0.82}, {"atom": "In9", "bonds_angstrom": {"O211": 2.107, "O213": 2.133, "O63": 2.151, "O53": 2.169, "O71": 2.254}, "iao_charge": 1.23, "iao_charge_in_the_clean_stack": 1.22}, {"atom": "O94", "bonds_angstrom": {"In36": 2.093, "In40": 2.113, "In42": 2.222}, "bond_angles_degrees": [89.5, 104.5, 141.4], "iao_charge": -0.83, "iao_charge_in_the_clean_stack": -0.8}], "new_bonds_angstrom": {"In2–O251": 2.19, "In33–O80": 2.36, "In35–O251": 2.05, "In45–O251": 2.12, "In48–O122": 2.37, "In49–O223": 2.3, "Hf138–O227": 2.42}, "broken_bonds_angstrom": {"In2–O79": 2.67, "In2–O122": 2.71, "In8–O239": 2.78, "In9–O94": 2.75, "In35–O73": 4.08, "In37–O80": 2.84, "In42–O81": 2.79, "In45–O223": 3.46, "In46–O225": 3.26}, "largest_move_of_a_host_atom_angstrom": {"within 5 Å": 1.7, "beyond": 0.51}, "localised_orbitals": [{"eV": 0.62, "spin": "both", "filling": 1.0, "share_on_the_near_atoms": 0.73, "largest_shares": {"O73": 0.38, "O251": 0.26, "O96": 0.17}}], "included_correction_for_periodic_images_eV": 0.1, "near_atoms_angstrom": {"O216": [-0.19, 0.21, 0.15], "In14": [-0.67, -1.75, -0.36], "In28": [1.47, 0.65, 1.27], "In35": [-1.99, 1.1, 0.83], "O215": [-0.7, -1.28, -2.49], "O82": [1.26, -2.7, -0.48], "O54": [-0.33, -2.45, 1.73], "O248": [2.31, -0.14, -1.98], "O211": [-3.04, -0.14, -0.58], "O251": [-2.33, -0.53, 2.01], "O67": [0.42, 0.76, 3.23], "O122": [1.92, -1.14, 2.52], "In6": [0.75, 0.0, -3.29], "O100": [0.86, 2.48, -2.11], "O209": [3.36, 0.17, 0.51], "O74": [1.42, 2.77, 1.52], "O184": [-2.34, 2.55, -0.75], "In2": [-0.67, -1.06, 3.34], "O53": [-2.38, -2.82, 0.21], "In36": [3.12, -1.79, -1.02], "In22": [1.65, -3.08, 1.59], "In42": [4.04, 1.04, -1.62], "In9": [-4.16, -1.61, 0.43], "In27": [4.0, -1.05, 2.24], "In48": [2.08, 0.21, 4.46], "O73": [-2.2, -0.38, 4.62], "In45": [-3.87, -0.83, 3.43], "O223": [-1.28, -3.04, 4.08], "O94": [4.99, -0.97, -1.49], "O213": [-5.14, -0.25, 1.76], "O71": [-4.08, -2.73, 2.38], "O79": [1.11, -1.49, 5.29], "O63": [-4.81, -3.31, -0.71], "In40": [-5.07, -2.43, -2.69], "In4": [2.67, -3.03, 5.19], "O96": [-1.21, 0.6, 6.74], "In11": [-2.61, -3.25, 5.63], "In8": [0.23, -0.92, 7.14], "O239": [-2.11, -2.38, 7.44], "O57": [1.87, -0.07, 8.07], "In44": [-2.58, -0.35, 8.0], "O115": [0.73, -2.77, 8.29], "O112": [-0.79, -0.47, 9.15], "In5": [-3.13, -3.91, 8.62]}}, "change of HSE06's formation energy in a cell of twice the area, eV": 0.17}], "to_add_to_HSE06's_formation_energies_eV": {"with O from amorphous In₂O₃ that is in equilibrium with the element In": 2.47}, "agreement_of_the_functionals": {"formation_energies_of_one_sign": "4 of 5"}, "run_times": ["r²SCAN relaxation in our DFT code, 19 runs (250 to 251 atoms): 114 to 2,401 s each on 16 vCPUs (AMD EPYC, AMD EPYC 9755, Intel Xeon, Intel Xeon 6975P-C).", "search of the defect's forms with the learned potential PET-MAD, 2 runs (251 atoms): 454 to 742 s each on 16 vCPUs (Intel Xeon).", "r²SCAN single point with a search for lower states in our DFT code (250 atoms): 163 s on 32 vCPUs (AMD EPYC).", "r²SCAN rough single points on the proposed forms in our DFT code, 8 runs (251 atoms): 57 to 298 s each on 16 vCPUs (AMD EPYC, AMD EPYC 9755, Intel Xeon, Intel Xeon 6975P-C).", "r²SCAN relaxation in our DFT code, 26 runs (250 to 251 atoms): 13 to 39 s each on one H100.", "relaxations with a learned potential, and not DFT, 8 runs (251 atoms): 7 to 24 s each on one shared H100.", "r²SCAN single point with a search for lower states in our DFT code, 6 runs (251 atoms): 17 to 27 s each on one H100.", "HSE06 relaxation in our DFT code (250 atoms): 29 s on one H200.", "HSE06 single point with a search for lower states in our DFT code (250 atoms): 55 s on one H200.", "HSE06 relaxation in our DFT code, 12 runs (251 to 501 atoms): 24 to 217 s each on one H100.", "HSE06 single point with a search for lower states in our DFT code, 10 runs (251 atoms): 57 to 459 s each on one H100.", "HISS single point with a search for lower states in our DFT code, 5 runs (251 atoms): 78 to 201 s each on one H100.", "HISS single point with a search for lower states in our DFT code (250 atoms): 83 s on one H200.", "TASK single point with a search for lower states in our DFT code, 5 runs (251 atoms): 18 to 33 s each on one H100.", "TASK single point with a search for lower states in our DFT code (250 atoms): 154 s on 32 vCPUs (AMD EPYC).", "HSE06 relaxation in our DFT code (500 atoms): 877 s on 60 vCPUs (Intel Xeon)."]}